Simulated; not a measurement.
{"formula": "SrAu2S2", "space_group": "I4_1/amd", "property": "phonon spectrum", "method": {"name": "harmonic phonons by finite displacements in r²SCAN+rVV10", "program": "The DFT code for the forces and phonopy 4.13 for the interpolation, with our own scripts for the force constants and sums", "known_error": "In our tests of r²SCAN on insulators without moments, the highest optical frequency at Γ, without any longitudinal shift, was typically 1.3% from the measured one (91 crystals) and the entropy at 298 K 1.2% (62), with nine in ten within about 6 and 4%, but one soft polar mode was 30% too low."}, "notes": ["The force constants are from frozen waves at 4 distinct wavevectors, on a superlattice that is at least 12 Å across.", "The LO–TO splitting is from Born charges and ε∞ found by perturbation theory with r²SCAN.", "The optical frequencies at Γ are without the shift of the longitudinal modes.", "The sums over the modes are given whether or not the crystal survives to each temperature, and leave out anharmonicity and thermal expansion.", "An instability between the calculated wavevectors could be missed, as could a weak one to a uniform strain.", "The Debye temperature is that of a Debye spectrum with the same mean frequency, and can lie far from the usual one, which rests on the sound waves.", "The dispersion's lines are in the reciprocal axes of the conventional cell, and run from Γ up to the wave that doubles the primitive cell. A point with * is interpolated, which is least sure for the lowest branches, and can make a real mode imaginary. At ζ = 0 the longitudinal modes have their shift for that direction.", "Wavevectors q are in the reciprocal axes of the conventional cell.", "The values leave out spin–orbit coupling.", "The remaining notes are on the crystal's structure and ground state.", "The gap in r²SCAN+rVV10 is typically 20 to 30% too narrow, by our tests.", "With spin–orbit coupling a gap in r²SCAN+rVV10 is usually too narrow, so it needn't be nearer the real one than the gap without."], "structure": {"origin_choice": 2, "cell": {"a": 6.139, "c": 12.59}, "sites": [["Sr", "4a", 0, 0.75, 0.125], ["Au", "8d", 0, 0, 0.5], ["S", "8e", 0, 0.25, 0.1123]], "relaxed_in": "r²SCAN+rVV10", "starting_structure": "a calculated one, made by putting other elements into a structure from the Materials Project or the Crystallography Open Database and relaxing it with the learned potential PET-OMat"}, "values": {"has_imaginary_modes": false, "highest_frequency_cm-1": 372, "optical_frequencies_at_gamma_cm-1": [36, 36, 46, 50, 51, 58, 58, 59, 59, 68, 69, 69, 85, 121, 121, 177, 177, 204, 204, 297, 297, 317, 317, 345, 350, 355, 369], "highest_longitudinal_frequency_at_gamma_cm-1": 372, "frequencies_at_zone_boundary_cm-1": {"q = (0, 0, 1)": [19, 19, 36, 36, 42, 42, 43, 43, 50, 50, 58, 58, 75, 75, 88, 88, 121, 121, 171, 171, 208, 208, 297, 297, 317, 317, 352, 352, 369, 369], "q = (1/2, 0, 1/2)": [28, 30, 32, 41, 42, 45, 50, 50, 52, 59, 60, 62, 68, 79, 100, 104, 126, 131, 174, 188, 194, 212, 297, 307, 311, 318, 352, 354, 357, 362], "q = (1/2, 1/2, 0)": [41, 41, 42, 42, 46, 46, 50, 50, 52, 52, 62, 62, 97, 97, 106, 106, 127, 127, 181, 181, 202, 202, 302, 302, 315, 315, 354, 354, 356, 356]}, "dispersion_cm-1": {"(ζ, 0, 0)": {"ζ = 0": [0, 0, 0, 36, 39, 46, 49, 51, 58, 58, 59, 61, 68, 69, 81, 85, 121, 121, 177, 177, 204, 223, 297, 297, 317, 324, 345, 350, 355, 369], "ζ = 1/2*": [24, 33, 35, 42, 43, 44, 50, 50, 51, 58, 59, 63, 67, 80, 97, 107, 127, 130, 174, 188, 194, 213, 297, 307, 312, 318, 349, 356, 357, 362], "ζ = 1": [19, 19, 36, 36, 42, 42, 43, 43, 50, 50, 58, 58, 75, 75, 88, 88, 121, 121, 171, 171, 208, 208, 297, 297, 317, 317, 352, 352, 369, 369]}, "(ζ, ζ, 0)": {"ζ = 0": [0, 0, 0, 36, 39, 46, 49, 51, 58, 58, 59, 61, 68, 69, 81, 85, 121, 121, 177, 177, 204, 223, 297, 297, 317, 324, 345, 350, 355, 369], "ζ = 1/4*": [24, 31, 39, 42, 43, 47, 49, 50, 56, 56, 62, 78, 83, 84, 84, 95, 122, 122, 177, 185, 196, 217, 297, 303, 312, 322, 348, 353, 356, 364], "ζ = 1/2": [41, 41, 42, 42, 46, 46, 50, 50, 52, 52, 62, 62, 97, 97, 106, 106, 127, 127, 181, 181, 202, 202, 302, 302, 315, 315, 354, 354, 356, 356]}, "(0, 0, ζ)": {"ζ = 0": [0, 0, 0, 36, 36, 46, 49, 51, 58, 58, 59, 59, 68, 69, 69, 85, 121, 144, 177, 177, 204, 204, 297, 297, 317, 317, 350, 355, 369, 372], "ζ = 1/2*": [13, 13, 36, 36, 39, 40, 49, 49, 50, 51, 59, 59, 73, 73, 79, 79, 128, 129, 174, 174, 206, 206, 297, 297, 317, 317, 350, 354, 369, 371], "ζ = 1": [19, 19, 36, 36, 42, 42, 43, 43, 50, 50, 58, 58, 75, 75, 88, 88, 121, 121, 171, 171, 208, 208, 297, 297, 317, 317, 352, 352, 369, 369]}}, "density_of_states": {"bin_width_cm-1": 20, "percent_of_modes": [1, 10, 24, 10, 7, 3, 6, 0, 4, 4, 5, 0, 0, 0, 4, 9, 0, 10, 3]}, "mean_frequency_cm-1": 153, "mean_frequency_by_element_cm-1": {"Sr": 101, "Au": 71, "S": 261}, "debye_temperature_of_the_mean_frequency_K": 294, "widest_gap_cm-1": 74, "branch_groups": [{"branches": 16, "range_cm-1": [0, 107], "kinetic_energy_percent": {"Au": 68, "Sr": 24}}, {"branches": 2, "range_cm-1": [117, 144], "kinetic_energy_percent": {"Sr": 88}}, {"branches": 4, "range_cm-1": [171, 223], "kinetic_energy_percent": {"S": 89, "Sr": 11}}, {"branches": 4, "range_cm-1": [297, 324], "kinetic_energy_percent": {"S": 88, "Au": 12}}, {"branches": 4, "range_cm-1": [345, 372], "kinetic_energy_percent": {"S": 91}}], "zero_point_energy_meV_per_atom": 28.5, "vibrational_free_energy_meV_per_atom": {"50 K": 27, "100 K": 19, "200 K": -9, "298 K": -47, "600 K": -207, "1000 K": -479}, "vibrational_entropy_J_per_K_mol_atoms": {"50 K": 9.5, "100 K": 19.3, "200 K": 32.9, "298 K": 41.9, "600 K": 58.7, "1000 K": 71.3}, "isochoric_heat_capacity_J_per_K_mol_atoms": {"50 K": 11.6, "100 K": 16.9, "200 K": 21.7, "298 K": 23.3, "600 K": 24.5, "1000 K": 24.8}, "isochoric_specific_heat_at_298_K_J_per_g_K": 0.214, "mean_on_site_force_constant_N_per_m": {"Sr": 61, "Au": 120, "S": 147}, "rms_displacement_along_one_axis_at_298_K_Å": {"Sr": 0.128, "Au": 0.138, "S": 0.127}, "rms_displacement_along_one_axis_at_0_K_Å": {"Sr": 0.048, "Au": 0.042, "S": 0.054}, "rms_displacement_by_axis_at_298_K_Å": {"Sr": {"c": 0.111, "perpendicular to c": 0.136}, "Au": {"c": 0.139, "perpendicular to c": 0.137}, "S": {"c": 0.113, "perpendicular to c": 0.134}}}, "ground_state": {"method": "r²SCAN+rVV10", "program": "dft", "energy_above_hull_meV_per_atom": 6, "magnetic_order": "none"}, "notes_on_the_results": {"notes": ["The zone's boundary is listed only where a wave doubles the cell. The softest mode there has 41% of its kinetic energy on Sr, 40% on Au and 19% on S, and moves the atoms mostly perpendicular to c. Sr moves furthest."]}, "run_times": {"this_property": ["r²SCAN+rVV10 single point (10 atoms, 128 k-points): 13 s on 4 vCPUs (AMD EPYC).", "r²SCAN+rVV10 single point, 26 runs: from 9 s (10 atoms, 128 k-points) to 29 s (20 atoms, 64 k-points) on 16 vCPUs (AMD EPYC), summing to 8.4 min.", "r²SCAN DFPT permittivity and Born charges with their ground state (10 atoms, 75 k-points, further k-points of its own for the field's response): 30 s on 16 vCPUs (AMD EPYC).", "phonopy, phonon spectrum and thermal properties from given force constants (10 atoms): 3 s on 4 vCPUs (AMD EPYC).", "phonopy, phonon density of states from given force constants (10 atoms): 2 s on 4 vCPUs (AMD EPYC).", "phonopy, phonon dispersion from given force constants (10 atoms): 2 s on 4 vCPUs (AMD EPYC).", "Together these used 2.4 vCPU-hours."]}}